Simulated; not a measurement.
{"title": "The residual resistivity of W (bcc) with Rh on sites of W, 3.0 for each 100 of all its sites", "composition, at.%": {"W": 97.0, "Rh": 3.0}, "the perfect crystal": "W (bcc), Im-3m (229)", "series": ["The residual resistivity of W (bcc) with Rh on sites of W", "The residual resistivity of W (bcc) with defects, about 3 for each 100 of all the crystal's sites", "The residual resistivity of metals with Rh on sites of the host, about 3 for each 100 of all the crystal's sites"], "method": "The Kubo–Greenwood formula, summed by our own script on the levels and velocities of plane-wave PAW DFT in VASP 6.6.1, in r²SCAN, PBEsol and LDA, all on structures that PBEsol relaxed at 400 eV on 2×2×2 k-points. Each method has one self-consistent run on each cell, on 8 other inequivalent k-points, at 400 eV, with a Gaussian smearing of 0.1 eV and the PBE PAW datasets Rh and W. The runs have no spin, and no moments were tried. A periodic cell conducts perfectly by itself, so each one's conductivity, as a mean over directions, was summed with an added scattering rate η of 0.1 to 0.5 eV (a Lorentzian's half width), and fitted to 1/(ρ + aη) + cη. The result is the cells' mean ρ, and the extrapolation is our own. The atoms are at rest, so it leaves out phonons, as well as grain boundaries, surfaces, spin–orbit coupling and localisation beyond the cell.", "structures found by": "Three supercells of different shapes each had 200 W sites. In each, 6 random W atoms were replaced by Rh. Each cell was shaken and relaxed on the learned potential PET-MAD, and PBEsol then relaxed its atoms and its cell. The disorder is frozen in, and wasn't annealed. We didn't calculate whether the crystal would hold so much, or would hold it in this form, so a real film may instead have other defects, clusters or a second phase.", "our tests": "We compared about 680 of our results with about 3 defects for each 100 sites, in PBEsol, with the dilute limit by another method and program, which they needn't match exactly. In hosts with ample carriers, about 530 defects with no spin gave a median of 0.99 times that limit, with four fifths between 0.78 and 1.22 times, and all between 0.3 and 2.5. Another 70 weak scatterers, whose limit is under 5 µΩ·cm, gave 0.8 to 2.3 times, and 34 that were run with spin 0.2 to 1.9. In semimetals and other hosts with few carriers, 46 gave 0.1 to 3.3 times. That leaves out the cases that we call unresolved and ten whose guests lay in another place, and no larger amount was compared. The functionals share these errors, so their spread is no bound on them.", "lab check": "This method narrowly passed its lab check on crystals. r²SCAN (or PBEsol, for three with moments) was off by a factor of 1.32 on average, where our limit for passing is 1.35, against the measured residual resistivities of 21 crystals with 2 to 26% of vacancies or solutes. It gave 0.6 to 1.3 times the measured value, but 3.5 times for one nitride whose perfect crystal is unstable. It put in the right order all ten pairs that differ only in amount, and whose measured values differ by over 20%. None had interstitials or exchanged atoms, and none was of NiAl, TiN, Ru, Mo, Rh or Ir.", "results": {"r²SCAN": {"the residual resistivity, in µΩ·cm": 19.8, "the same from each cell alone, µΩ·cm": [20.8, 20.0, 18.5], "the same from η of 0.2 to 0.6 eV, µΩ·cm": 21.7, "the same for the perfect crystal, which should give zero, µΩ·cm": 0.1, "states at the Fermi level, per eV and atom": 0.52, "the perfect crystal's states there": 0.4}, "PBEsol": {"the residual resistivity, in µΩ·cm": 18.7, "the same from each cell alone, µΩ·cm": [19.1, 19.2, 17.7], "the same from η of 0.2 to 0.6 eV, µΩ·cm": 20.3, "the same for the perfect crystal, which should give zero, µΩ·cm": 0.1, "states at the Fermi level, per eV and atom": 0.57, "the perfect crystal's states there": 0.44}, "LDA": {"the residual resistivity, in µΩ·cm": 17.6, "the same from each cell alone, µΩ·cm": [18.1, 17.2, 17.4], "the same from η of 0.2 to 0.6 eV, µΩ·cm": 19.2, "the same for the perfect crystal, which should give zero, µΩ·cm": 0.1, "states at the Fermi level, per eV and atom": 0.59, "the perfect crystal's states there": 0.45}}, "the methods' range, as % of their mean": 12, "the resistivity over the number of defects for each 100 of all the sites, µΩ·cm": {"r²SCAN": 6.6, "PBEsol": 6.2, "LDA": 5.9}, "each element's rough share of the states at the Fermi level within the atoms' spheres, in r²SCAN, %": {"W": 90, "Rh": 10}, "the relaxed cells, in PBEsol": {"density, g/cm³": 19.5, "the perfect crystal's density, g/cm³": 19.7, "swelling over the perfect crystal with as many sites, % by volume (unsure by 0.5 points or more)": -0.3, "the largest principal strain of any cell against the perfect crystal, at equal volumes, % (unsure by up to 2 points)": 0.1, "rms move of the atoms from their sites, Å": 0.02, "shortest and typical distance from an atom of the first element to the nearest of the second, Å": {"Rh–Rh": [2.87, 5.32], "Rh–W": [2.66, 2.72], "W–W": [2.66, 2.7]}}, "the first cell": {"vectors, Å": [[-3.139, -6.278, -12.56], [3.138, -12.557, 6.281], [-14.135, -1.571, 4.714]], "atoms, Å": [["Rh", -7.87, -10.99, -4.71], ["Rh", -9.41, -15.68, -0.01], ["Rh", -4.72, -11.0, 1.57], ["Rh", -12.57, -6.28, 3.14], ["Rh", -9.45, -3.19, 3.21], ["Rh", -7.81, -1.51, 1.53], ["W", -9.44, -18.87, -3.12], ["W", -7.86, -17.29, -4.72], ["W", -6.29, -15.7, -6.28], ["W", -6.26, -18.83, -3.11], ["W", -4.72, -17.27, -4.71], ["W", -3.14, -15.7, -6.28], ["W", -1.57, -14.13, -7.85], ["W", -1.57, -17.27, -4.71], ["W", -14.14, -14.13, -4.71], ["W", -12.57, -12.55, -6.28], ["W", -14.14, -17.27, -1.57], ["W", -12.56, -15.7, -3.13], ["W", -10.99, -14.13, -4.71], ["W", -9.43, -12.58, -6.29], ["W", -7.85, -10.99, -7.81], ["W", -6.29, -9.42, -9.42], ["W", -4.72, -7.85, -10.99], ["W", -12.56, -18.83, 0.01], ["W", -11.01, -17.28, -1.58], ["W", -9.42, -15.71, -3.1], ["W", -7.86, -14.1, -4.71], ["W", -6.27, -12.57, -6.29], ["W", -4.71, -10.99, -7.84], ["W", -3.14, -9.42, -9.42], ["W", -7.84, -17.29, -1.59], ["W", -6.28, -15.7, -3.13], ["W", -4.71, -14.13, -4.71], ["W", -3.14, -12.56, -6.28], ["W", -1.57, -10.99, -7.86], ["W", -4.71, -17.26, -1.56], ["W", -3.14, -15.7, -3.14], ["W", -1.56, -14.13, -4.71], ["W", 0.0, -15.7, -3.14], ["W", -15.7, -9.42, -6.28], ["W", -14.15, -7.82, -7.84], ["W", -14.12, -10.99, -4.71], ["W", -12.56, -9.4, -6.31], ["W", -10.99, -7.83, -7.88], ["W", -14.14, -14.13, -1.56], ["W", -12.57, -12.55, -3.15], ["W", -10.95, -10.99, -4.71], ["W", -9.44, -9.4, -6.3], ["W", -7.86, -7.85, -7.85], ["W", -6.28, -6.28, -9.42], ["W", -12.53, -15.7, 0.0], ["W", -11.01, -14.11, -1.58], ["W", -9.44, -12.58, -3.12], ["W", -6.27, -9.4, -6.29], ["W", -4.71, -7.85, -7.85], ["W", -3.14, -6.28, -9.42], ["W", -11.01, -17.28, 1.59], ["W", -7.84, -14.11, -1.59], ["W", -6.26, -12.56, -3.13], ["W", -4.75, -10.99, -4.69], ["W", -3.14, -9.42, -6.28], ["W", -15.7, -9.42, -3.14], ["W", -7.84, -17.28, 1.58], ["W", -6.32, -15.7, 0.0], ["W", -4.71, -14.13, -1.56], ["W", -3.14, -12.56, -3.14], ["W", -1.58, -10.99, -4.71], ["W", -3.15, -15.7, 0.0], ["W", -1.56, -14.13, -1.58], ["W", 0.0, -12.56, -3.14], ["W", 0.0, -15.7, 0.0], ["W", -14.13, -7.85, -4.71], ["W", -12.56, -6.24, -6.28], ["W", -14.13, -10.99, -1.57], ["W", -12.56, -9.42, -3.15], ["W", -11.0, -7.85, -4.72], ["W", -9.42, -6.28, -6.27], ["W", -12.56, -12.56, 0.0], ["W", -10.99, -10.99, -1.57], ["W", -9.43, -9.4, -3.12], ["W", -7.86, -7.88, -4.71], ["W", -6.28, -6.28, -6.28], ["W", -4.71, -4.71, -7.85], ["W", -12.56, -15.69, 3.14], ["W", -11.01, -14.11, 1.59], ["W", -9.42, -12.59, 0.01], ["W", -7.85, -10.98, -1.6], ["W", -6.26, -9.41, -3.12], ["W", -4.72, -7.85, -4.71], ["W", -3.14, -6.28, -6.28], ["W", -9.42, -15.7, 3.11], ["W", -7.83, -14.11, 1.59], ["W", -6.3, -12.58, -0.02], ["W", -4.72, -10.99, -1.53], ["W", -3.14, -9.42, -3.14], ["W", -1.58, -7.85, -4.71], ["W", -6.28, -15.7, 3.15], ["W", -4.71, -14.09, 1.59], ["W", -3.13, -12.57, -0.01], ["W", -1.58, -10.99, -1.57], ["W", -14.13, -10.99, 1.57], ["W", -1.58, -14.13, 1.57], ["W", 0.0, -12.56, 0.0], ["W", 1.57, -14.12, 1.57], ["W", -15.71, -6.28, -3.13], ["W", -14.13, -7.85, -1.57], ["W", -12.56, -6.28, -3.13], ["W", -12.56, -9.42, 0.0], ["W", -11.0, -7.84, -1.57], ["W", -9.42, -6.28, -3.13], ["W", -7.85, -4.71, -4.71], ["W", -12.57, -12.54, 3.15], ["W", -10.98, -10.99, 1.57], ["W", -9.42, -9.44, 0.0], ["W", -7.86, -7.84, -1.57], ["W", -6.28, -6.28, -3.14], ["W", -4.71, -4.71, -4.71], ["W", -10.99, -14.13, 4.72], ["W", -9.42, -12.56, 3.14], ["W", -7.82, -10.98, 1.56], ["W", -6.3, -9.4, -0.01], ["W", -4.71, -7.85, -1.56], ["W", -3.14, -6.28, -3.14], ["W", -1.57, -4.71, -4.71], ["W", -9.42, -15.7, 6.27], ["W", -7.86, -14.13, 4.72], ["W", -6.29, -12.57, 3.16], ["W", -3.13, -9.4, -0.01], ["W", -1.56, -7.84, -1.57], ["W", -4.72, -14.13, 4.75], ["W", -3.12, -12.57, 3.16], ["W", -1.61, -10.99, 1.57], ["W", 0.0, -9.42, 0.0], ["W", -1.57, -14.13, 4.72], ["W", 0.0, -12.56, 3.14], ["W", 1.56, -10.99, 1.57], ["W", -14.13, -4.71, -1.57], ["W", -14.15, -7.86, 1.56], ["W", -12.57, -6.28, 0.03], ["W", -11.0, -4.71, -1.58], ["W", -12.56, -9.38, 3.14], ["W", -10.98, -7.86, 1.56], ["W", -9.42, -6.28, 0.01], ["W", -7.86, -4.71, -1.57], ["W", -6.29, -3.14, -3.14], ["W", -11.0, -10.99, 4.71], ["W", -9.43, -9.41, 3.14], ["W", -7.85, -7.84, 1.57], ["W", -6.28, -6.28, 0.0], ["W", -4.7, -4.71, -1.57], ["W", -3.14, -3.14, -3.14], ["W", -10.98, -14.13, 7.86], ["W", -9.43, -12.56, 6.28], ["W", -7.86, -10.99, 4.7], ["W", -6.3, -9.4, 3.16], ["W", -4.72, -7.89, 1.57], ["W", -3.14, -6.28, 0.0], ["W", -1.53, -4.71, -1.57], ["W", -7.82, -14.12, 7.85], ["W", -6.31, -12.54, 6.27], ["W", -4.72, -10.99, 4.68], ["W", -3.13, -9.4, 3.16], ["W", -1.58, -7.86, 1.57], ["W", -0.02, -6.29, 0.01], ["W", -3.13, -12.55, 6.27], ["W", -1.57, -10.98, 4.7], ["W", 0.0, -9.42, 3.14], ["W", 0.0, -12.56, 6.28], ["W", 1.57, -10.99, 4.71], ["W", -14.15, -4.69, 1.56], ["W", -10.99, -4.7, 1.51], ["W", -9.42, -3.14, 0.03], ["W", -12.56, -9.42, 6.28], ["W", -10.98, -7.86, 4.72], ["W", -9.46, -6.24, 3.14], ["W", -7.85, -4.68, 1.56], ["W", -6.27, -3.17, -0.01], ["W", -11.0, -10.99, 7.85], ["W", -9.42, -9.42, 6.29], ["W", -7.86, -7.85, 4.71], ["W", -6.3, -6.27, 3.14], ["W", -4.72, -4.72, 1.59], ["W", -3.15, -3.14, 0.0], ["W", -1.56, -1.57, -1.57], ["W", -9.42, -12.58, 9.42], ["W", -7.85, -10.99, 7.86], ["W", -6.28, -9.42, 6.3], ["W", -4.72, -7.85, 4.71], ["W", -3.15, -6.27, 3.14], ["W", -1.58, -4.71, 1.57], ["W", -0.01, -3.12, 0.01], ["W", -1.56, -7.85, 4.71], ["W", 0.0, -6.28, 3.14], ["W", -12.52, -3.18, 3.14], ["W", -12.57, -6.29, 6.25], ["W", -10.99, -4.71, 4.75], ["W", -7.82, -4.73, 4.73], ["W", -6.31, -3.16, 3.15], ["W", -4.75, -1.57, 1.57], ["W", -17.27, -7.85, -7.85]]}, "run_times": ["relaxations with the learned potential PET-MAD, and not DFT, 4 runs (200 atoms): 20 to 24 s each on 4 vCPUs (AMD EPYC).", "PBEsol relaxation, in VASP, 4 runs (200 atoms): 775 to 4,068 s each on 32 vCPUs (AMD EPYC).", "r²SCAN single point with optical matrix elements, in VASP, 6 runs (200 atoms): 2,029 to 4,045 s each on 32 vCPUs (AMD EPYC, Intel Xeon).", "PBEsol single point with optical matrix elements, in VASP, 6 runs (200 atoms): 1,462 to 3,155 s each on 32 vCPUs (AMD EPYC, Intel Xeon).", "LDA single point with optical matrix elements, in VASP, 6 runs (200 atoms): 1,051 to 4,660 s each on 32 vCPUs (AMD EPYC, Intel Xeon)."]}